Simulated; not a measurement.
{"fragment": "acac", "formula": "C5H7O2", "abbreviations": {"acac": "acetylacetonate, C5H7O2"}, "face": "NiSi(010)", "about": "Part of a network of reactions for the thermal atomic layer deposition of NiSi on itself. The slab was cut from the crystal at rev-vdW-DF2's lattice (a = 5.156, b = 3.364, c = 5.600 Å), and is 6.7 Å thick, with its lowest 40% of atoms held and Ni and Si outermost. In rev-vdW-DF2 its surface energy is 16% above that of the lowest face that was tried, (111), at chemical potentials midway between those of the film's equilibria with its two neighbouring solids. In rev-vdW-DF2's tests of this slab with Cl, CO and an adatom, a finer k-mesh than the energies' moved an energy of adsorption by up to 0.01 eV (0.9%), a wider cell (where the site was the same) by 0.05 eV (3.9%), and more held layers by 0.03 eV (2.3%), where the percentages are of those energies' mean size. Large adsorbates in the wide cell also shift the top atoms sideways, by up to 0.5 Å, which those tests don't cover. ", "method": "Plane-wave PAW DFT. rev-vdW-DF2 made the structures and vibrations, from starts that learned potentials proposed, and r²SCAN+rVV10, optB88-vdW and RPBE are single points on those structures. optB88-vdW is close kin to rev-vdW-DF2, so their agreement shows little, and RPBE has no dispersion, so it binds large fragments too weakly. A star marks what is adsorbed. Each fragment is alone in its cell on a clean face, where a film that grows is crowded and rough. Energies are electronic, with no zero-point energy unless they say so. The slab is Ni40Si40, with its lowest 32 atoms held, in a cell of 1.16 nm² by 22.5 Å, with a dipole correction. Its k-mesh is 2×2 shifted for structures and 3×3 shifted for energies, which are extrapolated from a Gaussian smearing of 0.2 eV. Each energy had a search for lower electronic states. rev-vdW-DF2's also tested for a magnet, and the other methods have spin only where it found one. Free molecules and solids were relaxed in rev-vdW-DF2 too, in cells and meshes of their own, and each method has one cutoff for them and the slab. Atoms count as bonded within 1.22 times the sum of their covalent radii plus 0.1 Å, and hollows of different stacking aren't told apart. Wavenumbers are with the slab held still, so by the reduced mass the stretch of a bond to one of its atoms is too low, by up to about half where that atom is much the lighter.", "search": "The learned potential PET-MAD relaxed 112 starts, which were made by docking it at random sites. It then tried 96 changes to the lowest. Another learned potential relaxed 144 more starts. DFT relaxed 2 of the proposed structures.", "known_errors": ["Against 9 binding energies of H, O and small molecules on Ru, Rh and Ir, derived from measurements, the mean absolute error was 0.33 eV (29% of the mean size) in rev-vdW-DF2, 0.49 (43%) in r²SCAN+rVV10, 0.33 (29%) in optB88-vdW and 0.29 (25%) in RPBE. In rev-vdW-DF2, all of them were too strong. RPBE's error is mostly that of NH₃ and two alkanes, which it binds too weakly or not at all. In rev-vdW-DF2, 7 differences between them of over 0.2 eV (0.61 on average) were 25% off, and 100% had the right sign. So rev-vdW-DF2 missed our pass mark (0.2 eV and 25%, with differences under 50% off and 85% right in sign). Trends between faces are barely tested. No measured case had a halogen, a precursor or a large ligand, or was on Mo or a compound.", "A random 75 early fragments were searched again, about three times as hard and from another seed. In rev-vdW-DF2 that found a state over 0.1 eV lower (3% of a mean formation energy) in 6 of them, by at most 0.8 eV. The larger ones among them had had about 50 to 65 starts on PET-MAD, where later ones have 112."], "formation_energy_eV": {"reaction": "5 CH4(g) + 2 H2O(g) → acac* + 8.5 H2(g)", "rev-vdW-DF2": 2.53, "r²SCAN+rVV10": 2.72, "optB88-vdW": 2.39, "RPBE": 4.93, "range": "2.54 eV, 81% of their mean size (0.33 eV without RPBE)", "signs": "agree"}, "in_rev-vdW-DF2": {"bonded": "C to 1 Ni and 1 Si; O to 1 Si (×2); C to 1 Ni; C to 1 Si", "bonds_to_the_slab_Å": {"C5–Ni(s)": [2.21], "C5–Si(s)": [2.35], "O6–Si(s)": [1.71], "C7–Ni(s)": [2.18], "C9–Si(s)": [1.99], "O14–Si(s)": [1.68]}, "own_bonds_Å": {"C1–C5": 1.5, "C5–O6": 1.41, "C5–C7": 1.39, "C7–C9": 1.51, "C9–C10": 1.53, "C9–O14": 1.45}, "bader_charge_e": -2.19, "bader_charges_e": {"C1": 0.04, "C5": 0.36, "O6": -1.31, "C7": -0.1, "C9": -0.07, "C10": 0.03, "O14": -1.31}, "work_function_eV": {"clean": 5.01, "with_it": 4.51}, "d_band_centre_of_the_bonded_atoms_when_clean_eV": -1.77, "largest_move_of_a_slab_atom_Å": 0.24, "poses_and_their_eV_above_it_on_the_structures_mesh": [["C to 1 Ni and 1 Si; O to 1 Si (×2); C to 1 Ni; C to 1 Si", 0.0], ["C to 1 Si; O to 1 Si (×2); C to 1 Ni", 0.19]], "structure_Å": "C1 0.00 0.00 2.92; H2 0.84 0.67 3.14; H3 -0.52 -0.26 3.86; H4 0.38 -0.94 2.48; C5 -0.99 0.66 2.00; O6 -2.04 -0.19 1.58; C7 -1.14 2.04 1.88; H8 -0.42 2.65 2.43; C9 -2.46 2.74 1.65; C10 -3.34 2.62 2.89; H11 -2.81 3.01 3.78; H12 -4.27 3.20 2.76; H13 -3.60 1.56 3.06; O14 -2.19 4.15 1.46; Si(s) -1.52 -0.39 -0.03; Ni(s) -0.01 1.37 0.14; Si(s) -3.51 2.26 0.03; Si(s) -1.49 4.70 0.03"}, "run_times": ["a search for a fragment's poses with the learned potential PET-MAD (94 atoms): 841 s on 16 vCPUs (AMD EPYC).", "relaxations with a learned potential, and not DFT (94 atoms): 17 s on one shared H100.", "rev-vdW-DF2 relaxation of a slab, 3 runs (80 to 94 atoms): 40 to 131 s each on 16 vCPUs (AMD EPYC, Intel Xeon).", "rev-vdW-DF2 single point on a slab, with a search for lower electronic states, 3 runs (80 to 94 atoms): 25 to 1,031 s each on 16 vCPUs (AMD EPYC, Intel Xeon).", "r²SCAN+rVV10 single point on a slab, with a search for lower electronic states, 2 runs (80 to 94 atoms): 243 to 431 s each on 16 vCPUs (Intel Xeon).", "optB88-vdW single point on a slab, with a search for lower electronic states, 2 runs (80 to 94 atoms): 48 to 68 s each on 16 vCPUs (Intel Xeon).", "RPBE single point on a slab, with a search for lower electronic states, 2 runs (80 to 94 atoms): 28 to 110 s each on 16 vCPUs (AMD EPYC, Intel Xeon).", "rev-vdW-DF2 force constants of an adsorbate by finite differences in the DFT code, 3 runs (94 atoms): 464 to 814 s each on 16 vCPUs (AMD EPYC, Intel Xeon)."]}